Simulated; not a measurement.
{"material": "amorphous Ho₀.₈Zr₀.₂O₁.₃₇N₀.₁₅ on GaN", "family": "amorphous insulators on GaN and silicon carbide", "design": {"channel": "GaN", "host": "Ho", "guest": "Zr", "share": 0.2, "nitrogen": 0.1}, "what": "one periodic stack of amorphous Ho₀.₈Zr₀.₂O₁.₃₇N₀.₁₅ and GaN(0001), with two interfaces", "formula": "Ga120Ho33Zr8H18N127O64", "method": "Quenched from the melt with the learned potential PET-MAD, and partly relaxed in r²SCAN (our DFT code) with the channel's inner planes held. The barriers use this stack's line-up, HSE06 edges for the channel, and dielectric-dependent PBE0 edges for the vibrating glass. The channel is two mirrored halves, whose backs are capped with hydrogen and face each other across a gap.", "check_against_measurements": {"summary": "Barriers for holes were compared with 18 photoemission values from three groups, mostly of simple oxides on GaN. A change of insulator within one group's values was 0.63 eV off, against 1.03 eV for predicting no change, but among the metal oxides alone it was hardly better than predicting no change. Barriers for electrons failed the same check (1.6 eV off, no better than no change), and oxynitrides, the interface's own dipole and the other properties are unchecked.", "properties": {"barrier for holes": {"bar": "missed, with an error in a change of 0.63 eV, where 0.5 was allowed and predicting no change gives 1.03", "least_change_taken_as_resolved": "0.65 eV"}}, "failed": {"barrier for electrons": "an error in a change of 1.63 eV, against a bar of 0.50 and 1.60 for predicting no change"}}, "caveats": ["The learned potential treated Ho as Y. DFT has Ho with its 4f shell in the core, so the edges leave out any 4f levels.", "The hybrid's gaps of these glasses can miss those of real films by about 2 eV either way. Silica's is 9.9 eV against a measured 8.9 (Afanas'ev and Stesmans, 2000), and MgO's barriers on GaN are 2.3 eV for holes and 0.1 for electrons, against a measured 1.2 and 2.8 (Supardan and colleagues, 2019)."], "caution": "Some of these results are doubtful; see the notes after them.", "quench_ps": 13.8, "barriers_ev": {"electrons": 0.965, "holes": 0.656}, "r2scan_gap_at_one_k_point_ev": 2.343, "largest_force_left_ev_angstrom": 0.06, "structure_from_learned_potential": {"lattice_angstrom": [[9.567, 5.524, 0.0], [-9.567, 5.524, 0.0], [0.0, 0.0, 47.401]], "sites_fractional": [["Ga", 0.0052, 0.5031, 0.5903], ["Ga", 0.1743, 0.8378, 0.5927], ["Ga", 0.9978, 0.0004, 0.5953], ["Ga", 0.1654, 0.3322, 0.5929], ["Ga", 0.3278, 0.6614, 0.5923], ["Ga", 0.3291, 0.1676, 0.5913], ["Ga", 0.4987, 0.5113, 0.5911], ["Ga", 0.6684, 0.8334, 0.5843], ["Ga", 0.5026, 0.9994, 0.5938], ["Ga", 0.6596, 0.3278, 0.5897], ["Ga", 0.8336, 0.6587, 0.5931], ["Ga", 0.8334, 0.178, 0.5946], ["N", 0.169, 0.6714, 0.5777], ["N", 0.339, 0.0045, 0.5787], ["N", 0.1609, 0.1641, 0.5787], ["N", 0.3283, 0.4985, 0.5776], ["N", 0.4977, 0.8292, 0.5789], ["N", 0.4962, 0.3387, 0.5784], ["N", 0.6735, 0.669, 0.5775], ["N", 0.8328, 0.0062, 0.5797], ["N", 0.6645, 0.163, 0.5781], ["N", 0.8322, 0.4944, 0.5779], ["N", 0.0003, 0.8326, 0.5803], ["N", 0.0008, 0.3334, 0.5783], ["Ga", 0.1669, 0.6677, 0.5369], ["Ga", 0.3341, 0.0006, 0.5375], ["Ga", 0.1657, 0.1665, 0.5376], ["Ga", 0.3319, 0.4993, 0.537], ["Ga", 0.4976, 0.8329, 0.5367], ["Ga", 0.499, 0.3337, 0.5371], ["Ga", 0.6679, 0.6651, 0.5361], ["Ga", 0.8362, 0.0036, 0.5373], ["Ga", 0.6667, 0.1656, 0.5373], ["Ga", 0.8335, 0.4995, 0.5369], ["Ga", 0.0003, 0.8336, 0.5384], ["Ga", 0.0002, 0.333, 0.5374], ["N", 0.0, 0.5, 0.5236], ["N", 0.1667, 0.8333, 0.5236], ["N", 0.0, 0.0, 0.5236], ["N", 0.1667, 0.3333, 0.5236], ["N", 0.3333, 0.6667, 0.5236], ["N", 0.3333, 0.1667, 0.5236], ["N", 0.5, 0.5, 0.5236], ["N", 0.6667, 0.8333, 0.5236], ["N", 0.5, 0.0, 0.5236], ["N", 0.6667, 0.3333, 0.5236], ["N", 0.8333, 0.6667, 0.5236], ["N", 0.8333, 0.1667, 0.5236], ["Ga", 0.0, 0.5, 0.4823], ["Ga", 0.1667, 0.8333, 0.4823], ["Ga", 0.0, 0.0, 0.4823], ["Ga", 0.1667, 0.3333, 0.4823], ["Ga", 0.3333, 0.6667, 0.4823], ["Ga", 0.3333, 0.1667, 0.4823], ["Ga", 0.5, 0.5, 0.4823], ["Ga", 0.6667, 0.8333, 0.4823], ["Ga", 0.5, 0.0, 0.4823], ["Ga", 0.6667, 0.3333, 0.4823], ["Ga", 0.8333, 0.6667, 0.4823], ["Ga", 0.8333, 0.1667, 0.4823], ["N", 0.1667, 0.6667, 0.4688], ["N", 0.3333, 1.0, 0.4688], ["N", 0.1667, 0.1667, 0.4688], ["N", 0.3333, 0.5, 0.4688], ["N", 0.5, 0.8333, 0.4688], ["N", 0.5, 0.3333, 0.4688], ["N", 0.6667, 0.6667, 0.4688], ["N", 0.8333, 1.0, 0.4688], ["N", 0.6667, 0.1667, 0.4688], ["N", 0.8333, 0.5, 0.4688], ["N", 0.0, 0.8333, 0.4688], ["N", 1.0, 0.3333, 0.4688], ["Ga", 0.1667, 0.6667, 0.4275], ["Ga", 0.3333, 1.0, 0.4275], ["Ga", 0.1667, 0.1667, 0.4275], ["Ga", 0.3333, 0.5, 0.4275], ["Ga", 0.5, 0.8333, 0.4275], ["Ga", 0.5, 0.3333, 0.4275], ["Ga", 0.6667, 0.6667, 0.4275], ["Ga", 0.8333, 1.0, 0.4275], ["Ga", 0.6667, 0.1667, 0.4275], ["Ga", 0.8333, 0.5, 0.4275], ["Ga", 0.0, 0.8333, 0.4275], ["Ga", 1.0, 0.3333, 0.4275], ["N", 0.0, 0.5, 0.414], ["N", 0.1667, 0.8333, 0.414], ["N", 0.0, 0.0, 0.414], ["N", 0.1667, 0.3333, 0.414], ["N", 0.3333, 0.6667, 0.414], ["N", 0.3333, 0.1667, 0.414], ["N", 0.5, 0.5, 0.414], ["N", 0.6667, 0.8333, 0.414], ["N", 0.5, 0.0, 0.414], ["N", 0.6667, 0.3333, 0.414], ["N", 0.8333, 0.6667, 0.414], ["N", 0.8333, 0.1667, 0.414], ["Ga", 0.0, 0.5, 0.3728], ["Ga", 0.1667, 0.8333, 0.3728], ["Ga", 0.0, 0.0, 0.3728], ["Ga", 0.1667, 0.3333, 0.3728], ["Ga", 0.3333, 0.6667, 0.3728], ["Ga", 0.3333, 0.1667, 0.3728], ["Ga", 0.5, 0.5, 0.3728], ["Ga", 0.6667, 0.8333, 0.3728], ["Ga", 0.5, 0.0, 0.3728], ["Ga", 0.6667, 0.3333, 0.3728], ["Ga", 0.8333, 0.6667, 0.3728], ["Ga", 0.8333, 0.1667, 0.3728], ["N", 0.1667, 0.6667, 0.3592], ["N", 0.3333, 1.0, 0.3592], ["N", 0.1667, 0.1667, 0.3592], ["N", 0.3333, 0.5, 0.3592], ["N", 0.5, 0.8333, 0.3592], ["N", 0.5, 0.3333, 0.3592], ["N", 0.6667, 0.6667, 0.3592], ["N", 0.8333, 1.0, 0.3592], ["N", 0.6667, 0.1667, 0.3592], ["N", 0.8333, 0.5, 0.3592], ["N", 0.0, 0.8333, 0.3592], ["N", 1.0, 0.3333, 0.3592], ["H", 0.3333, 1.0, 0.3377], ["H", 0.1667, 0.1667, 0.3377], ["H", 0.3333, 0.5, 0.3377], ["H", 0.5, 0.8333, 0.3377], ["H", 0.6667, 0.6667, 0.3377], ["H", 0.6667, 0.1667, 0.3377], ["H", 0.8333, 0.5, 0.3377], ["H", 0.0, 0.8333, 0.3377], ["H", 1.0, 0.3333, 0.3377], ["Ga", 0.0055, 0.5031, 0.9963], ["Ga", 0.1873, 0.8363, 0.0012], ["Ga", 0.0027, 0.9969, 0.0009], ["Ga", 0.1683, 0.3342, 0.9991], ["Ga", 0.3357, 0.6854, 0.9996], ["Ga", 0.3351, 0.1719, 0.002], ["Ga", 0.5045, 0.5073, 0.0009], ["Ga", 0.6632, 0.8371, 0.9993], ["Ga", 0.485, 0.9837, 0.0001], ["Ga", 0.6663, 0.3319, 0.0007], ["Ga", 0.8465, 0.6682, 0.9993], ["Ga", 0.8351, 0.1699, 0.998], ["N", 0.1627, 0.6618, 0.0148], ["N", 0.3369, 0.0088, 0.0153], ["N", 0.167, 0.1692, 0.0142], ["N", 0.3343, 0.5089, 0.0111], ["N", 0.5049, 0.8341, 0.0163], ["N", 0.5028, 0.3388, 0.0142], ["N", 0.6773, 0.6744, 0.0122], ["N", 0.8347, 0.0022, 0.0118], ["N", 0.6603, 0.1583, 0.0116], ["N", 0.8366, 0.4966, 0.0124], ["N", 0.0125, 0.8336, 0.0134], ["N", 0.0013, 0.3357, 0.0121], ["Ga", 0.1654, 0.6651, 0.0552], ["Ga", 0.3337, 0.001, 0.0558], ["Ga", 0.1666, 0.1672, 0.055], ["Ga", 0.333, 0.5015, 0.0538], ["Ga", 0.5008, 0.8332, 0.056], ["Ga", 0.5007, 0.3341, 0.0551], ["Ga", 0.6688, 0.6686, 0.0541], ["Ga", 0.833, 0.0005, 0.054], ["Ga", 0.6657, 0.1647, 0.0539], ["Ga", 0.8349, 0.4999, 0.0541], ["Ga", 0.0019, 0.8331, 0.0546], ["Ga", 0.0002, 0.3343, 0.0537], ["N", 0.0, 0.5, 0.0683], ["N", 0.1667, 0.8333, 0.0683], ["N", 0.0, 0.0, 0.0683], ["N", 0.1667, 0.3333, 0.0683], ["N", 0.3333, 0.6667, 0.0683], ["N", 0.3333, 0.1667, 0.0683], ["N", 0.5, 0.5, 0.0683], ["N", 0.6667, 0.8333, 0.0683], ["N", 0.5, 0.0, 0.0683], ["N", 0.6667, 0.3333, 0.0683], ["N", 0.8333, 0.6667, 0.0683], ["N", 0.8333, 0.1667, 0.0683], ["Ga", 0.0, 0.5, 0.1096], ["Ga", 0.1667, 0.8333, 0.1096], ["Ga", 0.0, 0.0, 0.1096], ["Ga", 0.1667, 0.3333, 0.1096], ["Ga", 0.3333, 0.6667, 0.1096], ["Ga", 0.3333, 0.1667, 0.1096], ["Ga", 0.5, 0.5, 0.1096], ["Ga", 0.6667, 0.8333, 0.1096], ["Ga", 0.5, 0.0, 0.1096], ["Ga", 0.6667, 0.3333, 0.1096], ["Ga", 0.8333, 0.6667, 0.1096], ["Ga", 0.8333, 0.1667, 0.1096], ["N", 0.1667, 0.6667, 0.1231], ["N", 0.3333, 1.0, 0.1231], ["N", 0.1667, 0.1667, 0.1231], ["N", 0.3333, 0.5, 0.1231], ["N", 0.5, 0.8333, 0.1231], ["N", 0.5, 0.3333, 0.1231], ["N", 0.6667, 0.6667, 0.1231], ["N", 0.8333, 1.0, 0.1231], ["N", 0.6667, 0.1667, 0.1231], ["N", 0.8333, 0.5, 0.1231], ["N", 0.0, 0.8333, 0.1231], ["N", 1.0, 0.3333, 0.1231], ["Ga", 0.1667, 0.6667, 0.1644], ["Ga", 0.3333, 1.0, 0.1644], ["Ga", 0.1667, 0.1667, 0.1644], ["Ga", 0.3333, 0.5, 0.1644], ["Ga", 0.5, 0.8333, 0.1644], ["Ga", 0.5, 0.3333, 0.1644], ["Ga", 0.6667, 0.6667, 0.1644], ["Ga", 0.8333, 1.0, 0.1644], ["Ga", 0.6667, 0.1667, 0.1644], ["Ga", 0.8333, 0.5, 0.1644], ["Ga", 0.0, 0.8333, 0.1644], ["Ga", 1.0, 0.3333, 0.1644], ["N", 0.0, 0.5, 0.1779], ["N", 0.1667, 0.8333, 0.1779], ["N", 0.0, 0.0, 0.1779], ["N", 0.1667, 0.3333, 0.1779], ["N", 0.3333, 0.6667, 0.1779], ["N", 0.3333, 0.1667, 0.1779], ["N", 0.5, 0.5, 0.1779], ["N", 0.6667, 0.8333, 0.1779], ["N", 0.5, 0.0, 0.1779], ["N", 0.6667, 0.3333, 0.1779], ["N", 0.8333, 0.6667, 0.1779], ["N", 0.8333, 0.1667, 0.1779], ["Ga", 0.0, 0.5, 0.2192], ["Ga", 0.1667, 0.8333, 0.2192], ["Ga", 0.0, 0.0, 0.2192], ["Ga", 0.1667, 0.3333, 0.2192], ["Ga", 0.3333, 0.6667, 0.2192], ["Ga", 0.3333, 0.1667, 0.2192], ["Ga", 0.5, 0.5, 0.2192], ["Ga", 0.6667, 0.8333, 0.2192], ["Ga", 0.5, 0.0, 0.2192], ["Ga", 0.6667, 0.3333, 0.2192], ["Ga", 0.8333, 0.6667, 0.2192], ["Ga", 0.8333, 0.1667, 0.2192], ["N", 0.1667, 0.6667, 0.2327], ["N", 0.3333, 1.0, 0.2327], ["N", 0.1667, 0.1667, 0.2327], ["N", 0.3333, 0.5, 0.2327], ["N", 0.5, 0.8333, 0.2327], ["N", 0.5, 0.3333, 0.2327], ["N", 0.6667, 0.6667, 0.2327], ["N", 0.8333, 1.0, 0.2327], ["N", 0.6667, 0.1667, 0.2327], ["N", 0.8333, 0.5, 0.2327], ["N", 0.0, 0.8333, 0.2327], ["N", 1.0, 0.3333, 0.2327], ["H", 0.3333, 1.0, 0.2542], ["H", 0.1667, 0.1667, 0.2542], ["H", 0.3333, 0.5, 0.2542], ["H", 0.5, 0.8333, 0.2542], ["H", 0.6667, 0.6667, 0.2542], ["H", 0.6667, 0.1667, 0.2542], ["H", 0.8333, 0.5, 0.2542], ["H", 0.0, 0.8333, 0.2542], ["H", 1.0, 0.3333, 0.2542], ["O", 0.8587, 0.7963, 0.9075], ["O", 0.077, 0.1635, 0.8035], ["O", 0.5097, 0.5531, 0.6286], ["Zr", 0.4538, 0.8333, 0.9323], ["O", 0.6579, 0.8155, 0.6722], ["O", 0.8104, 0.1289, 0.7523], ["O", 0.5253, 0.5115, 0.9624], ["Ho", 0.4591, 0.7972, 0.6604], ["N", 0.5245, 0.5104, 0.7268], ["O", 0.8078, 0.9418, 0.8009], ["N", 0.1785, 0.4626, 0.8788], ["O", 0.9069, 0.3797, 0.7875], ["Ho", 0.3183, 0.517, 0.7182], ["O", 0.0146, 0.1454, 0.9108], ["O", 0.1496, 0.9922, 0.9088], ["O", 0.0987, 0.6105, 0.8399], ["O", 0.8384, 0.6248, 0.6313], ["N", 0.9782, 0.9946, 0.6348], ["O", 0.0232, 0.5075, 0.6291], ["Ho", 0.1598, 0.2884, 0.8445], ["O", 0.0117, 0.9812, 0.9628], ["Ho", 0.6964, 0.1225, 0.8691], ["Ho", 0.037, 0.9217, 0.7203], ["O", 0.9244, 0.7264, 0.6938], ["O", 0.6475, 0.1074, 0.804], ["Ho", 0.2561, 0.2049, 0.778], ["Ho", 0.0049, 0.2385, 0.7248], ["O", 0.7761, 0.9797, 0.8674], ["O", 0.1226, 0.1392, 0.7418], ["Ho", 0.3396, 0.1336, 0.882], ["Ho", 0.9979, 0.575, 0.722], ["O", 0.3241, 0.4122, 0.8034], ["Ho", 0.6991, 0.2776, 0.7681], ["O", 0.468, 0.0656, 0.8567], ["Ho", 0.0656, 0.727, 0.9326], ["O", 0.671, 0.4626, 0.6795], ["Ho", 0.7061, 0.6736, 0.6958], ["O", 0.4339, 0.9399, 0.6912], ["Ho", 0.1597, 0.1731, 0.6634], ["O", 0.4855, 0.1715, 0.7439], ["O", 0.4569, 0.6995, 0.9038], ["Zr", 0.6931, 0.2053, 0.932], ["Ho", 0.379, 0.6409, 0.7935], ["O", 0.5854, 0.6616, 0.7939], ["Ho", 0.2865, 0.6993, 0.8702], ["O", 0.1481, 0.8103, 0.7338], ["Ho", 0.0278, 0.347, 0.9321], ["O", 0.0456, 0.5328, 0.9573], ["O", 0.296, 0.635, 0.6862], ["Ho", 0.8814, 0.1794, 0.8018], ["O", 0.5962, 0.0119, 0.9141], ["O", 0.1086, 0.0728, 0.8558], ["O", 0.1603, 0.9852, 0.6813], ["Ho", 0.3738, 0.9349, 0.7335], ["O", 0.9853, 0.4517, 0.6846], ["O", 0.3236, 0.1786, 0.6304], ["O", 0.1549, 0.3031, 0.9603], ["Ho", 0.7071, 0.7026, 0.9421], ["Ho", 0.6936, 0.9038, 0.7615], ["Ho", 0.0065, 0.8174, 0.6509], ["O", 0.1283, 0.4676, 0.7397], ["O", 0.4562, 0.8185, 0.7601], ["Ho", 0.5229, 0.4513, 0.8229], ["O", 0.6149, 0.5202, 0.9112], ["O", 0.9285, 0.2661, 0.8448], ["O", 0.661, 0.4269, 0.7938], ["O", 0.5936, 0.6014, 0.8561], ["Ho", 0.921, 0.5505, 0.8111], ["O", 0.6501, 0.3207, 0.9614], ["Zr", 0.4996, 0.3429, 0.9393], ["O", 0.8318, 0.2026, 0.6333], ["Ho", 0.3628, 0.0335, 0.6585], ["O", 0.1869, 0.356, 0.6893], ["O", 0.8069, 0.4631, 0.85], ["O", 0.8391, 0.2054, 0.9593], ["Zr", 0.9755, 0.4452, 0.8698], ["Ho", 0.7911, 0.6153, 0.8783], ["Zr", 0.158, 0.4879, 0.6567], ["O", 0.7906, 0.8067, 0.7361], ["O", 0.9204, 0.7261, 0.7895], ["Ho", 0.8278, 0.4246, 0.6515], ["O", 0.9799, 0.6038, 0.8961], ["Ho", 0.0115, 0.9314, 0.8141], ["O", 0.3375, 0.1808, 0.9627], ["Zr", 0.1515, 0.129, 0.9391], ["O", 0.612, 0.8228, 0.9604], ["N", 0.3431, 0.8354, 0.9716], ["Zr", 0.5574, 0.3514, 0.7153], ["Ho", 0.6674, 0.8078, 0.8362], ["O", 0.1981, 0.8588, 0.6314], ["O", 0.5023, 0.9746, 0.6323], ["O", 0.3291, 0.2934, 0.9134], ["Ho", 0.8183, 0.0244, 0.6559], ["O", 0.1674, 0.338, 0.6324], ["N", 0.7653, 0.4551, 0.7359], ["Ho", 0.4317, 0.9821, 0.8157], ["O", 0.5321, 0.2217, 0.9106], ["O", 0.8718, 0.6769, 0.9606], ["Ho", 0.506, 0.38, 0.6468], ["O", 0.2556, 0.0297, 0.799], ["Zr", 0.9511, 0.9745, 0.885], ["Ho", 0.7231, 0.6083, 0.764], ["O", 0.2791, 0.7989, 0.9107], ["O", 0.4096, 0.2388, 0.6839], ["O", 0.3077, 0.6445, 0.6308], ["N", 0.4354, 0.7806, 0.8297], ["O", 0.88, 0.8092, 0.8499], ["N", 0.8353, 0.2928, 0.9013], ["Ho", 0.4196, 0.4943, 0.8897], ["O", 0.3733, 0.322, 0.8562], ["O", 0.6346, 0.308, 0.6282], ["O", 0.9555, 0.0848, 0.6914]]}, "structure_after_r2scan": {"lattice_angstrom": [[9.567, 5.524, 0.0], [-9.567, 5.524, 0.0], [0.0, 0.0, 47.401]], "sites_fractional": [["Ga", 0.0018, 0.5003, 0.5911], ["Ga", 0.1725, 0.8368, 0.593], ["Ga", 0.9973, 0.0011, 0.5954], ["Ga", 0.1643, 0.3318, 0.5935], ["Ga", 0.3255, 0.6601, 0.5928], ["Ga", 0.3279, 0.1661, 0.5914], ["Ga", 0.4981, 0.511, 0.5914], ["Ga", 0.6673, 0.8331, 0.5845], ["Ga", 0.5009, 0.9991, 0.5942], ["Ga", 0.6632, 0.3293, 0.591], ["Ga", 0.8342, 0.6614, 0.5923], ["Ga", 0.8322, 0.173, 0.5947], ["N", 0.1663, 0.6695, 0.5782], ["N", 0.3372, 0.0031, 0.5788], ["N", 0.1613, 0.1653, 0.5789], ["N", 0.3274, 0.4981, 0.5779], ["N", 0.496, 0.8287, 0.5793], ["N", 0.4974, 0.3377, 0.5792], ["N", 0.6719, 0.6684, 0.5775], ["N", 0.8326, 0.004, 0.5792], ["N", 0.6638, 0.1632, 0.5787], ["N", 0.8321, 0.4957, 0.578], ["N", 0.0008, 0.834, 0.58], ["N", 0.9998, 0.3323, 0.5787], ["Ga", 0.1664, 0.6674, 0.5373], ["Ga", 0.3339, 0.0004, 0.5377], ["Ga", 0.1656, 0.1668, 0.5378], ["Ga", 0.3315, 0.4991, 0.5372], ["Ga", 0.4972, 0.8329, 0.537], ["Ga", 0.4995, 0.3337, 0.5377], ["Ga", 0.6677, 0.6652, 0.5362], ["Ga", 0.8361, 0.0033, 0.5372], ["Ga", 0.6665, 0.1658, 0.5377], ["Ga", 0.8334, 0.4993, 0.5371], ["Ga", 0.0006, 0.8341, 0.5384], ["Ga", 0.0003, 0.3329, 0.5377], ["N", 0.0, 0.5, 0.5236], ["N", 0.1667, 0.8333, 0.5236], ["N", 0.0, 0.0, 0.5236], ["N", 0.1667, 0.3333, 0.5236], ["N", 0.3333, 0.6667, 0.5236], ["N", 0.3333, 0.1667, 0.5236], ["N", 0.5, 0.5, 0.5236], ["N", 0.6667, 0.8333, 0.5236], ["N", 0.5, 0.0, 0.5236], ["N", 0.6667, 0.3333, 0.5236], ["N", 0.8333, 0.6667, 0.5236], ["N", 0.8333, 0.1667, 0.5236], ["Ga", 0.0, 0.5, 0.4823], ["Ga", 0.1667, 0.8333, 0.4823], ["Ga", 0.0, 0.0, 0.4823], ["Ga", 0.1667, 0.3333, 0.4823], ["Ga", 0.3333, 0.6667, 0.4823], ["Ga", 0.3333, 0.1667, 0.4823], ["Ga", 0.5, 0.5, 0.4823], ["Ga", 0.6667, 0.8333, 0.4823], ["Ga", 0.5, 0.0, 0.4823], ["Ga", 0.6667, 0.3333, 0.4823], ["Ga", 0.8333, 0.6667, 0.4823], ["Ga", 0.8333, 0.1667, 0.4823], ["N", 0.1667, 0.6667, 0.4688], ["N", 0.3333, 1.0, 0.4688], ["N", 0.1667, 0.1667, 0.4688], ["N", 0.3333, 0.5, 0.4688], ["N", 0.5, 0.8333, 0.4688], ["N", 0.5, 0.3333, 0.4688], ["N", 0.6667, 0.6667, 0.4688], ["N", 0.8333, 1.0, 0.4688], ["N", 0.6667, 0.1667, 0.4688], ["N", 0.8333, 0.5, 0.4688], ["N", 0.0, 0.8333, 0.4688], ["N", 1.0, 0.3333, 0.4688], ["Ga", 0.1667, 0.6667, 0.4275], ["Ga", 0.3333, 1.0, 0.4275], ["Ga", 0.1667, 0.1667, 0.4275], ["Ga", 0.3333, 0.5, 0.4275], ["Ga", 0.5, 0.8333, 0.4275], ["Ga", 0.5, 0.3333, 0.4275], ["Ga", 0.6667, 0.6667, 0.4275], ["Ga", 0.8333, 1.0, 0.4275], ["Ga", 0.6667, 0.1667, 0.4275], ["Ga", 0.8333, 0.5, 0.4275], ["Ga", 0.0, 0.8333, 0.4275], ["Ga", 1.0, 0.3333, 0.4275], ["N", 0.0, 0.5, 0.414], ["N", 0.1667, 0.8333, 0.414], ["N", 0.0, 0.0, 0.414], ["N", 0.1667, 0.3333, 0.414], ["N", 0.3333, 0.6667, 0.414], ["N", 0.3333, 0.1667, 0.414], ["N", 0.5, 0.5, 0.414], ["N", 0.6667, 0.8333, 0.414], ["N", 0.5, 0.0, 0.414], ["N", 0.6667, 0.3333, 0.414], ["N", 0.8333, 0.6667, 0.414], ["N", 0.8333, 0.1667, 0.414], ["Ga", 0.0, 0.5, 0.3728], ["Ga", 0.1667, 0.8333, 0.3728], ["Ga", 0.0, 0.0, 0.3728], ["Ga", 0.1667, 0.3333, 0.3728], ["Ga", 0.3333, 0.6667, 0.3728], ["Ga", 0.3333, 0.1667, 0.3728], ["Ga", 0.5, 0.5, 0.3728], ["Ga", 0.6667, 0.8333, 0.3728], ["Ga", 0.5, 0.0, 0.3728], ["Ga", 0.6667, 0.3333, 0.3728], ["Ga", 0.8333, 0.6667, 0.3728], ["Ga", 0.8333, 0.1667, 0.3728], ["N", 0.1667, 0.6667, 0.3592], ["N", 0.3333, 1.0, 0.3592], ["N", 0.1667, 0.1667, 0.3592], ["N", 0.3333, 0.5, 0.3592], ["N", 0.5, 0.8333, 0.3592], ["N", 0.5, 0.3333, 0.3592], ["N", 0.6667, 0.6667, 0.3592], ["N", 0.8333, 1.0, 0.3592], ["N", 0.6667, 0.1667, 0.3592], ["N", 0.8333, 0.5, 0.3592], ["N", 0.0, 0.8333, 0.3592], ["N", 1.0, 0.3333, 0.3592], ["H", 0.3333, 1.0, 0.3377], ["H", 0.1667, 0.1667, 0.3377], ["H", 0.3333, 0.5, 0.3377], ["H", 0.5, 0.8333, 0.3377], ["H", 0.6667, 0.6667, 0.3377], ["H", 0.6667, 0.1667, 0.3377], ["H", 0.8333, 0.5, 0.3377], ["H", 0.0, 0.8333, 0.3377], ["H", 1.0, 0.3333, 0.3377], ["Ga", 0.0045, 0.5011, 0.9968], ["Ga", 0.1858, 0.834, 0.0003], ["Ga", 0.0039, 0.9939, 0.0003], ["Ga", 0.1652, 0.3319, 0.9991], ["Ga", 0.3344, 0.6838, 0.9996], ["Ga", 0.3337, 0.1704, 0.0015], ["Ga", 0.5028, 0.5051, 0.0009], ["Ga", 0.6609, 0.835, 0.9987], ["Ga", 0.484, 0.9823, 0.0001], ["Ga", 0.6647, 0.3308, 0.0005], ["Ga", 0.8439, 0.6666, 0.9988], ["Ga", 0.8339, 0.1687, 0.9982], ["N", 0.1628, 0.6615, 0.0149], ["N", 0.3351, 0.0072, 0.015], ["N", 0.1658, 0.1674, 0.014], ["N", 0.3326, 0.5066, 0.011], ["N", 0.5039, 0.8328, 0.0162], ["N", 0.5013, 0.337, 0.0142], ["N", 0.6751, 0.6728, 0.0121], ["N", 0.835, 0.9999, 0.0111], ["N", 0.6596, 0.1577, 0.0116], ["N", 0.8348, 0.4956, 0.0123], ["N", 0.0105, 0.8305, 0.0133], ["N", 0.9995, 0.3332, 0.0126], ["Ga", 0.1654, 0.6654, 0.0552], ["Ga", 0.3333, 0.0008, 0.0555], ["Ga", 0.1663, 0.1669, 0.0548], ["Ga", 0.3326, 0.5013, 0.0537], ["Ga", 0.5007, 0.8331, 0.056], ["Ga", 0.5003, 0.3337, 0.055], ["Ga", 0.6688, 0.6685, 0.054], ["Ga", 0.8332, 0.0001, 0.0536], ["Ga", 0.6653, 0.1646, 0.0538], ["Ga", 0.8346, 0.4999, 0.0539], ["Ga", 0.0017, 0.8325, 0.0544], ["Ga", 1.0, 0.334, 0.0539], ["N", 0.0, 0.5, 0.0683], ["N", 0.1667, 0.8333, 0.0683], ["N", 0.0, 0.0, 0.0683], ["N", 0.1667, 0.3333, 0.0683], ["N", 0.3333, 0.6667, 0.0683], ["N", 0.3333, 0.1667, 0.0683], ["N", 0.5, 0.5, 0.0683], ["N", 0.6667, 0.8333, 0.0683], ["N", 0.5, 0.0, 0.0683], ["N", 0.6667, 0.3333, 0.0683], ["N", 0.8333, 0.6667, 0.0683], ["N", 0.8333, 0.1667, 0.0683], ["Ga", 0.0, 0.5, 0.1096], ["Ga", 0.1667, 0.8333, 0.1096], ["Ga", 0.0, 0.0, 0.1096], ["Ga", 0.1667, 0.3333, 0.1096], ["Ga", 0.3333, 0.6667, 0.1096], ["Ga", 0.3333, 0.1667, 0.1096], ["Ga", 0.5, 0.5, 0.1096], ["Ga", 0.6667, 0.8333, 0.1096], ["Ga", 0.5, 0.0, 0.1096], ["Ga", 0.6667, 0.3333, 0.1096], ["Ga", 0.8333, 0.6667, 0.1096], ["Ga", 0.8333, 0.1667, 0.1096], ["N", 0.1667, 0.6667, 0.1231], ["N", 0.3333, 1.0, 0.1231], ["N", 0.1667, 0.1667, 0.1231], ["N", 0.3333, 0.5, 0.1231], ["N", 0.5, 0.8333, 0.1231], ["N", 0.5, 0.3333, 0.1231], ["N", 0.6667, 0.6667, 0.1231], ["N", 0.8333, 1.0, 0.1231], ["N", 0.6667, 0.1667, 0.1231], ["N", 0.8333, 0.5, 0.1231], ["N", 0.0, 0.8333, 0.1231], ["N", 1.0, 0.3333, 0.1231], ["Ga", 0.1667, 0.6667, 0.1644], ["Ga", 0.3333, 1.0, 0.1644], ["Ga", 0.1667, 0.1667, 0.1644], ["Ga", 0.3333, 0.5, 0.1644], ["Ga", 0.5, 0.8333, 0.1644], ["Ga", 0.5, 0.3333, 0.1644], ["Ga", 0.6667, 0.6667, 0.1644], ["Ga", 0.8333, 1.0, 0.1644], ["Ga", 0.6667, 0.1667, 0.1644], ["Ga", 0.8333, 0.5, 0.1644], ["Ga", 0.0, 0.8333, 0.1644], ["Ga", 1.0, 0.3333, 0.1644], ["N", 0.0, 0.5, 0.1779], ["N", 0.1667, 0.8333, 0.1779], ["N", 0.0, 0.0, 0.1779], ["N", 0.1667, 0.3333, 0.1779], ["N", 0.3333, 0.6667, 0.1779], ["N", 0.3333, 0.1667, 0.1779], ["N", 0.5, 0.5, 0.1779], ["N", 0.6667, 0.8333, 0.1779], ["N", 0.5, 0.0, 0.1779], ["N", 0.6667, 0.3333, 0.1779], ["N", 0.8333, 0.6667, 0.1779], ["N", 0.8333, 0.1667, 0.1779], ["Ga", 0.0, 0.5, 0.2192], ["Ga", 0.1667, 0.8333, 0.2192], ["Ga", 0.0, 0.0, 0.2192], ["Ga", 0.1667, 0.3333, 0.2192], ["Ga", 0.3333, 0.6667, 0.2192], ["Ga", 0.3333, 0.1667, 0.2192], ["Ga", 0.5, 0.5, 0.2192], ["Ga", 0.6667, 0.8333, 0.2192], ["Ga", 0.5, 0.0, 0.2192], ["Ga", 0.6667, 0.3333, 0.2192], ["Ga", 0.8333, 0.6667, 0.2192], ["Ga", 0.8333, 0.1667, 0.2192], ["N", 0.1667, 0.6667, 0.2327], ["N", 0.3333, 1.0, 0.2327], ["N", 0.1667, 0.1667, 0.2327], ["N", 0.3333, 0.5, 0.2327], ["N", 0.5, 0.8333, 0.2327], ["N", 0.5, 0.3333, 0.2327], ["N", 0.6667, 0.6667, 0.2327], ["N", 0.8333, 1.0, 0.2327], ["N", 0.6667, 0.1667, 0.2327], ["N", 0.8333, 0.5, 0.2327], ["N", 0.0, 0.8333, 0.2327], ["N", 1.0, 0.3333, 0.2327], ["H", 0.3333, 1.0, 0.2542], ["H", 0.1667, 0.1667, 0.2542], ["H", 0.3333, 0.5, 0.2542], ["H", 0.5, 0.8333, 0.2542], ["H", 0.6667, 0.6667, 0.2542], ["H", 0.6667, 0.1667, 0.2542], ["H", 0.8333, 0.5, 0.2542], ["H", 0.0, 0.8333, 0.2542], ["H", 1.0, 0.3333, 0.2542], ["O", 0.8616, 0.7898, 0.9083], ["O", 0.0586, 0.1562, 0.8036], ["O", 0.5076, 0.5487, 0.6289], ["Zr", 0.4358, 0.8279, 0.9315], ["O", 0.6493, 0.8134, 0.6722], ["O", 0.8041, 0.1174, 0.7531], ["O", 0.5216, 0.5066, 0.9623], ["Ho", 0.4524, 0.7953, 0.6605], ["N", 0.5086, 0.5014, 0.7288], ["O", 0.7909, 0.934, 0.8022], ["N", 0.1633, 0.4553, 0.8782], ["O", 0.887, 0.371, 0.7877], ["Ho", 0.3042, 0.5059, 0.7187], ["O", 0.0012, 0.1355, 0.9114], ["O", 0.1436, 0.9877, 0.9077], ["O", 0.083, 0.6024, 0.8395], ["O", 0.8414, 0.6377, 0.6308], ["N", 0.9812, 0.9973, 0.6349], ["O", 0.0103, 0.497, 0.6299], ["Ho", 0.1448, 0.2827, 0.844], ["O", 0.027, 0.973, 0.9624], ["Ho", 0.6845, 0.1167, 0.8705], ["Ho", 0.0251, 0.9128, 0.7197], ["O", 0.9061, 0.7298, 0.6921], ["O", 0.6287, 0.0951, 0.8019], ["Ho", 0.2397, 0.1965, 0.7801], ["Ho", 0.9979, 0.2208, 0.7266], ["O", 0.7571, 0.9683, 0.8688], ["O", 0.1118, 0.1251, 0.7436], ["Ho", 0.335, 0.1322, 0.8815], ["Ho", 0.9918, 0.5613, 0.7258], ["O", 0.3062, 0.4063, 0.8044], ["Ho", 0.6798, 0.2712, 0.7684], ["O", 0.4606, 0.0619, 0.8565], ["Ho", 0.0468, 0.761, 0.9273], ["O", 0.655, 0.4675, 0.6802], ["Ho", 0.6913, 0.6731, 0.6969], ["O", 0.4209, 0.9304, 0.6913], ["Ho", 0.1608, 0.1735, 0.6643], ["O", 0.4747, 0.1613, 0.7427], ["O", 0.4331, 0.6868, 0.904], ["Zr", 0.6858, 0.1989, 0.9327], ["Ho", 0.3668, 0.6355, 0.7935], ["O", 0.5695, 0.653, 0.7952], ["Ho", 0.268, 0.6916, 0.87], ["O", 0.1344, 0.7971, 0.7335], ["Ho", 0.0199, 0.3491, 0.933], ["O", 0.0404, 0.5196, 0.9586], ["O", 0.2984, 0.6271, 0.6862], ["Ho", 0.8626, 0.1717, 0.8018], ["O", 0.5856, 0.007, 0.9143], ["O", 0.0882, 0.0681, 0.8555], ["O", 0.1574, 0.9815, 0.6823], ["Ho", 0.361, 0.9251, 0.7332], ["O", 0.988, 0.473, 0.6854], ["O", 0.3217, 0.1742, 0.6305], ["O", 0.145, 0.2966, 0.9602], ["Ho", 0.6943, 0.6948, 0.9414], ["Ho", 0.6796, 0.896, 0.7625], ["Ho", 0.0054, 0.8246, 0.6513], ["O", 0.114, 0.4542, 0.7408], ["O", 0.4419, 0.8071, 0.7596], ["Ho", 0.5065, 0.4479, 0.8226], ["O", 0.6032, 0.5179, 0.9103], ["O", 0.9066, 0.2556, 0.8452], ["O", 0.6388, 0.4149, 0.7938], ["O", 0.5781, 0.5945, 0.8563], ["Ho", 0.9038, 0.5412, 0.8117], ["O", 0.6416, 0.3152, 0.9613], ["Zr", 0.494, 0.3395, 0.9386], ["O", 0.8265, 0.1776, 0.6329], ["Ho", 0.355, 0.0283, 0.6588], ["O", 0.1693, 0.346, 0.6905], ["O", 0.7909, 0.4565, 0.8502], ["O", 0.8328, 0.2002, 0.9594], ["Zr", 0.9616, 0.4385, 0.8702], ["Ho", 0.7773, 0.6088, 0.8776], ["Zr", 0.1503, 0.4848, 0.6569], ["O", 0.7746, 0.7978, 0.7375], ["O", 0.9003, 0.716, 0.7909], ["Ho", 0.8307, 0.4637, 0.6548], ["O", 0.9691, 0.6059, 0.8949], ["Ho", 0.9895, 0.923, 0.8143], ["O", 0.3335, 0.1817, 0.9622], ["Zr", 0.1472, 0.1315, 0.9382], ["O", 0.607, 0.8165, 0.96], ["N", 0.343, 0.8357, 0.9717], ["Zr", 0.5445, 0.3483, 0.7156], ["Ho", 0.6494, 0.8002, 0.8369], ["O", 0.1929, 0.8576, 0.6318], ["O", 0.4923, 0.9723, 0.6326], ["O", 0.3215, 0.2884, 0.9126], ["Ho", 0.8193, 0.017, 0.6572], ["O", 0.1665, 0.3366, 0.6332], ["N", 0.7522, 0.4504, 0.7364], ["Ho", 0.4185, 0.975, 0.8162], ["O", 0.524, 0.2167, 0.9099], ["O", 0.8608, 0.676, 0.96], ["Ho", 0.5014, 0.3737, 0.6462], ["O", 0.2405, 0.024, 0.8009], ["Zr", 0.9362, 0.9696, 0.8847], ["Ho", 0.7069, 0.5989, 0.7644], ["O", 0.2665, 0.802, 0.9097], ["O", 0.3982, 0.2364, 0.6834], ["O", 0.2998, 0.6416, 0.6312], ["N", 0.4208, 0.7733, 0.83], ["O", 0.8621, 0.8024, 0.8503], ["N", 0.8256, 0.2889, 0.902], ["Ho", 0.4056, 0.4884, 0.8889], ["O", 0.3574, 0.3147, 0.8558], ["O", 0.6511, 0.3237, 0.6299], ["O", 0.9555, 0.0716, 0.693]]}, "definitions": "The barrier for holes is the channel's valence edge less the insulator's, and that for electrons is the insulator's conduction edge less the channel's. By our own rule, the glass's valence edge passes over one filled level for every 20 anions, which in oxides usually puts it 0.2 to 0.7 eV under the highest, and with nitrogen can put it further. Its conduction edge passes over up to as many empty levels that are spread over fewer than ten atoms.", "notes_on_the_results": {"known_limit": "Against 12 measured cases on GaN and SiC, ten of this method's conduction edges were within about 0.8 eV, as often high as low. MgO's was about 3 eV too low, and that of an oxide of Al and Ti 1.5 eV too high. So a change in the barrier for electrons between insulators was no better than predicting none. Where our DFT code holds a lanthanide's 4f shell in the core, it uses pslibrary's PAW files with an added f projector. That projector was set by agreement with VASP, so a repeat in VASP isn't wholly independent. "}, "run_times": ["r²SCAN and HSE06 on the channel's crystal in our DFT code (4 atoms): 11 s on 16 vCPUs (Intel Xeon).", "melt, quench and vibrations of the glass with PET-MAD, 6 runs (101 atoms): 1,975 to 2,127 s each on 4 vCPUs (AMD EPYC).", "r²SCAN relaxation of the glass in our DFT code, 6 runs (101 atoms): 141 to 811 s each on 16 vCPUs (AMD EPYC, Intel Xeon).", "levels of the glass in our DFT code, once with HSE06 and twice with dielectric-dependent PBE0, 6 runs (101 atoms): 231 to 613 s each on 16 vCPUs (AMD EPYC, Intel Xeon).", "melt and quench of the insulator on the channel with PET-MAD, 10 runs (280 atoms): 1,167 to 1,548 s each on 16 vCPUs (AMD EPYC, Intel Xeon).", "r²SCAN relaxation of the stack in our DFT code, 10 runs (370 atoms): 350 to 778 s each on 16 vCPUs (AMD EPYC, Intel Xeon)."]}